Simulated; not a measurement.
{"formula": "ScIn2", "space_group": "I4_1/amd", "property": "optical response and colour of a metal", "method": {"name": "r²SCAN", "program": "dft", "known_error": "In our tests on 21 metals, its reflectance near 633 nm missed the measured one by 4 percentage points in the median, but by 19 to 28 in copper, TiN and AuAl₂, and in an earlier test by 38 in VN."}, "notes": ["The spectrum is that of independent particles, without local fields or spin–orbit coupling. The free electrons' damping isn't calculated, but taken as 0.1 eV. The transitions between bands are smeared by 0.1 eV, and their lifetimes, which would smooth peaks and dips, are left out.", "A reflectance is a flat surface's at normal incidence, and the colour is that of its mirror reflection in daylight. They and ε are means over polarisations. The film is free-standing and has that mean ε, and the sunlight is AM1.5G. The sphere is far smaller than the wavelength, and a value for a range is a mean over photon energy.", "The lowest plasmon is taken as the first energy at which ε₁ rises through zero with an ε₂ under 2, or under 5 if that zero is sharp. The strongest peak of energy loss can lie far higher. Over 8 eV ε₁ often grazes zero, so the plasmon can be many eV wide, and another zero could have counted. Its energy hasn't been tested against measurement."], "structure": {"origin_choice": 2, "cell": {"a": 4.423, "c": 27.747}, "sites": [["Sc", "8e", 0, 0.25, 0.2971], ["In", "8e", 0, 0.25, 0.1234], ["In", "8e", 0, 0.25, 0.7867]], "relaxed_in": "r²SCAN", "starting_structure": "a calculated one from the Alexandria database"}, "values": {"unscreened_plasma_energy_of_free_electrons_eV": 3.43, "least_unscreened_plasma_energy_over_polarisations_eV": 2.41, "polarisation_of_plasmon_and_onset": "across c", "lowest_plasmon_eV": 12.43, "interband_onset_eV": null, "reflectance_percent": {"450 nm": 57, "550 nm": 62, "633 nm": 64, "650 nm": 64}, "permittivity_at_633_nm": {"ε1": -7.0, "ε2": 26}, "interband_ε2": {"0.5 eV": 89, "0.75 eV": 55, "1 eV": 37, "1.25 eV": 30, "1.5 eV": 33, "2 eV": 25, "3 eV": 14, "5 eV": 8.0}, "plasmonic_quality_−ε1/ε2_at_633_nm": 0.27, "colour_CIELAB": {"L*": 83, "a*": 0, "b*": 4, "C*": 4}, "sunlight_absorbed_by_an_opaque_piece_percent": 37, "daylight_through_a_10_nm_film_percent": 19, "width_of_hyperbolic_range_eV": 0.0, "absorption_of_a_small_sphere_in_water_um2_per_um3": {"400 to 700 nm": 15, "700 to 1350 nm": 4.4}, "mean_interband_ε2_from_800_to_2500_nm": 45}, "ground_state": {"method": "r²SCAN", "program": "dft", "energy_above_hull_meV_per_atom": 7, "magnetic_order": "none"}, "notes_on_the_results": {"notes": ["The free electrons' plasma energy is 3.43 eV (3.8 across c and 2.4 along c). The plasmon is given for light polarised across c, where the crystal conducts best. That polarisation's ε₁ first rises through zero at 1.19 eV, but with an ε₂ of 22 that is too damped to count as a plasmon. The lowest zero that is sharp, or has little loss, is the plasmon at 12.43 eV.", "For light polarised across c, the ε₂ of the transitions between bands is already over 1 at 0.3 eV, the lowest energy that is looked at, so no onset is given. A clear window, in which it stays under 1 just above the plasmon, is looked for only where the plasmon lies under 5 eV.", "At 633 nm, depending on the polarisation, it reflects 61% across c and 69% along c, a contrast of 7 points by the unrounded values.", "The absorption of a small sphere of it in water has no strong, clear peak between 0.5 and 5 eV, but rises to 60 μm² per μm³ by 5 eV. The sphere's plasmon needs ε₁ near −3.5 and a small ε₂.", "From 1.20 eV to 1.80 eV, ε₁ is negative for one polarisation and positive for another, and that is the widest of several such stretches. But to count as hyperbolic it has to be larger in size than ε₂ in both, and no such range is 0.05 eV wide. Within that stretch it comes nearest at 1.29 eV, where ε is 4.9 + 25i across c and −8.5 + 44i along c.", "The remaining notes are on the crystal's structure and ground state.", "The crystal lies 7 meV per atom above another structure of this formula, one from the Materials Project in space group Cmmm."]}, "run_times": {"this_property": ["r²SCAN single point with independent-particle optics (12 atoms, 256 k-points, 128-point k-mesh for the optics, 174 bands, k·p interpolation between the k-points): 2.3 min on 4 vCPUs (AMD EPYC)."]}}